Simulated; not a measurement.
{"material": "amorphous Zr₀.₈Hf₀.₂O₁.₂₂N₀.₅₂ on Ge", "family": "amorphous insulators on silicon, germanium and other cubic channels", "design": {"channel": "Ge", "host": "Zr", "guest": "Hf", "share": 0.2, "nitrogen": 0.3}, "what": "one periodic stack of amorphous Zr₀.₈Hf₀.₂O₁.₂₂N₀.₅₂ and Ge(001), with two interfaces", "formula": "Hf9Zr37Ge88N28O66", "method": "A stack is periodic, with two abrupt interfaces on Ge(001), and has no native oxide, interlayer, hydrogen or fixed charge. The insulator has just enough extra anions to take the electrons of the faces' cut bonds. The insulator was melted and quenched between the faces by the learned potential PET-MAD, with every mass set to 25 u, under restraints that keep the channel whole, its back bonds free of anions, the anions apart and the film unpolarised. Then r²SCAN relaxed it for up to about eight steps at one k-point, with the channel's inner planes held, and lined up the two sides by the potentials at their atoms. The insulator's edges are medians over 6 cells of the glass alone, which PET-MAD quenched and r²SCAN relaxed. They are from PBE0 with 1/ε∞ of exact exchange, in one snapshot of PET-MAD's zero-point and 300 K vibrations. The channel's edges are HSE06's at r²SCAN's lattice, with the valence edge raised as spin–orbit coupling raises r²SCAN's. The code is our DFT code, but for the channel's lattice and spin–orbit shift and the glass's ε∞, which are VASP's.", "check_against_measurements": {"summary": "This method failed its check, against internal photoemission from one group on 12 channels and photoemission from seven groups on silicon. Between channels, a change in the insulator's conduction edge over the channel's valence edge was 0.68 eV off (root mean square), where 0.5 was allowed and predicting no change gives 0.70. A change of insulator was 0.69 eV off for electrons, against 0.64, and 0.87 for holes, against 0.92. Without silica, both were about twice as far off as predicting no change. Against internal photoemission, the conduction edges of insulators other than silica lay 0.5 eV too low on silicon, on average, and 0.5 eV too high on germanium. Barriers for holes were 0.7 eV too high on average, and Al₂O₃'s and HfO₂'s on silicon 0.9 to 2.3 eV too high. Nine of the alloy channels weren't compared, SiGe among them. The channel's gap, which the barrier for electrons subtracts, is unchecked, as are the density, the permittivity and the bonds.", "properties": {}}, "caveats": ["The potential feels no long-range field, and it sets where the ions near the interface end up, and so the interface's dipole. Melting eight pairs again in r²SCAN moved their mean barriers by up to 0.7 eV, and the standard errors leave that out.", "A stack has a gap if r²SCAN gives it over 0.3 eV at its one k-point. The others are averaged in, and the mean is unsound if they are the majority.", "By our own rule, a cell is partly crystallised if its cations' strongest Bragg peak is over half a perfect crystal's. Glassy ones have 0.15 to 0.4 of it, and some lie between.", "The hybrid's gaps of these glasses can miss those of real films by about 2 eV either way. Silica's is 9.9 eV against a measured 8.9 (Afanas'ev and Stesmans, 2000)."], "this_stack": {"electron_barrier_ev": 1.586, "hole_barrier_ev": 1.785, "r2scan_gap_at_one_k_point_ev": 0.892}, "mean_of_all_stacks": {"electron_barrier_ev": 1.471, "hole_barrier_ev": 1.901, "percent_with_a_gap": 60.0}, "partly_crystallised": false, "strongest_bragg_peak_of_the_cations": 0.221, "mean_atom_of_the_channel_faces": {"bonds_to_insulator_anions": 1.812, "bonds_to_insulator_cations": 0.0, "bonds_along_the_face": 0.125, "share_with_under_four_bonds": 0.125}, "largest_force_left_ev_angstrom": 0.896, "quench_ps": 13.8, "structure_from_learned_potential": {"lattice_angstrom": [[11.361, 0.0, 0.0], [0.0, 11.361, 0.0], [0.0, 0.0, 30.605]], "sites_fractional": [["Ge", 0.0656, 0.0395, 0.4681], ["Ge", 0.2588, 0.2635, 0.4638], ["Ge", 0.9985, 0.5366, 0.4649], ["Ge", 0.217, 0.7235, 0.4727], ["Ge", 0.5263, 0.038, 0.4652], ["Ge", 0.7301, 0.2481, 0.4663], ["Ge", 0.5457, 0.5545, 0.4642], ["Ge", 0.6958, 0.7285, 0.4589], ["Ge", 0.1207, 0.3882, 0.4207], ["Ge", 0.3879, 0.1431, 0.4156], ["Ge", 0.1416, 0.8779, 0.4207], ["Ge", 0.3682, 0.6276, 0.4219], ["Ge", 0.6263, 0.3895, 0.418], ["Ge", 0.8897, 0.1359, 0.4248], ["Ge", 0.6129, 0.8851, 0.416], ["Ge", 0.864, 0.6405, 0.4164], ["Ge", 0.0031, 0.2559, 0.3731], ["Ge", 0.2602, 0.0064, 0.3726], ["Ge", 0.0036, 0.7602, 0.3733], ["Ge", 0.2526, 0.5004, 0.3723], ["Ge", 0.5088, 0.262, 0.3696], ["Ge", 0.7585, 0.0054, 0.3749], ["Ge", 0.4922, 0.7514, 0.3719], ["Ge", 0.7547, 0.5037, 0.3705], ["Ge", 0.125, 0.125, 0.3248], ["Ge", 0.375, 0.375, 0.3248], ["Ge", 0.125, 0.625, 0.3248], ["Ge", 0.375, 0.875, 0.3248], ["Ge", 0.625, 0.125, 0.3248], ["Ge", 0.875, 0.375, 0.3248], ["Ge", 0.625, 0.625, 0.3248], ["Ge", 0.875, 0.875, 0.3248], ["Ge", 0.0, 0.0, 0.2784], ["Ge", 0.25, 0.25, 0.2784], ["Ge", 0.0, 0.5, 0.2784], ["Ge", 0.25, 0.75, 0.2784], ["Ge", 0.5, 0.0, 0.2784], ["Ge", 0.75, 0.25, 0.2784], ["Ge", 0.5, 0.5, 0.2784], ["Ge", 0.75, 0.75, 0.2784], ["Ge", 0.125, 0.375, 0.232], ["Ge", 0.375, 0.125, 0.232], ["Ge", 0.125, 0.875, 0.232], ["Ge", 0.375, 0.625, 0.232], ["Ge", 0.625, 0.375, 0.232], ["Ge", 0.875, 0.125, 0.232], ["Ge", 0.625, 0.875, 0.232], ["Ge", 0.875, 0.625, 0.232], ["Ge", 0.0, 0.25, 0.1856], ["Ge", 0.25, 0.0, 0.1856], ["Ge", 0.0, 0.75, 0.1856], ["Ge", 0.25, 0.5, 0.1856], ["Ge", 0.5, 0.25, 0.1856], ["Ge", 0.75, 0.0, 0.1856], ["Ge", 0.5, 0.75, 0.1856], ["Ge", 0.75, 0.5, 0.1856], ["Ge", 0.125, 0.125, 0.1392], ["Ge", 0.375, 0.375, 0.1392], ["Ge", 0.125, 0.625, 0.1392], ["Ge", 0.375, 0.875, 0.1392], ["Ge", 0.625, 0.125, 0.1392], ["Ge", 0.875, 0.375, 0.1392], ["Ge", 0.625, 0.625, 0.1392], ["Ge", 0.875, 0.875, 0.1392], ["Ge", 0.9996, 0.9988, 0.0915], ["Ge", 0.255, 0.2486, 0.0919], ["Ge", 0.0045, 0.4966, 0.0886], ["Ge", 0.2582, 0.7471, 0.094], ["Ge", 0.5001, 0.998, 0.0888], ["Ge", 0.7551, 0.2456, 0.0919], ["Ge", 0.5055, 0.4951, 0.0953], ["Ge", 0.7562, 0.7507, 0.0865], ["Ge", 0.1441, 0.3762, 0.0425], ["Ge", 0.365, 0.1186, 0.0412], ["Ge", 0.1335, 0.8722, 0.0489], ["Ge", 0.3934, 0.6263, 0.0505], ["Ge", 0.6315, 0.3771, 0.0482], ["Ge", 0.8835, 0.1294, 0.0424], ["Ge", 0.6287, 0.8814, 0.0378], ["Ge", 0.8856, 0.6188, 0.0368], ["Ge", 0.0326, 0.2349, 0.9974], ["Ge", 0.2091, 0.016, 0.9935], ["Ge", 0.0555, 0.7268, 0.9973], ["Ge", 0.274, 0.517, 0.9988], ["Ge", 0.4992, 0.2545, 0.0058], ["Ge", 0.7579, 0.0131, 0.989], ["Ge", 0.5213, 0.7242, 0.997], ["Ge", 0.7302, 0.5068, 0.9932], ["N", 0.0759, 0.8137, 0.9484], ["O", 0.293, 0.006, 0.7784], ["Hf", 0.1874, 0.1879, 0.6408], ["Zr", 0.3725, 0.3437, 0.9118], ["O", 0.6678, 0.8249, 0.8674], ["Zr", 0.6611, 0.4881, 0.8132], ["Zr", 0.0006, 0.9194, 0.8054], ["O", 0.4568, 0.5855, 0.6601], ["O", 0.7023, 0.109, 0.9453], ["O", 0.1315, 0.7994, 0.8003], ["O", 0.0269, 0.9931, 0.5202], ["Zr", 0.1803, 0.1384, 0.9047], ["O", 0.3307, 0.1753, 0.8687], ["Hf", 0.4603, 0.3746, 0.5592], ["N", 0.3391, 0.7422, 0.5073], ["Zr", 0.051, 0.9364, 0.5807], ["Hf", 0.0815, 0.6577, 0.8393], ["Zr", 0.6836, 0.1582, 0.5585], ["O", 0.2506, 0.2656, 0.9437], ["O", 0.4824, 0.9566, 0.6395], ["O", 0.8078, 0.9171, 0.9446], ["O", 0.0631, 0.3143, 0.6096], ["N", 0.1767, 0.5417, 0.797], ["N", 0.6925, 0.6517, 0.7786], ["O", 0.1154, 0.7689, 0.5692], ["O", 0.2343, 0.0596, 0.685], ["O", 0.3075, 0.4247, 0.8567], ["O", 0.56, 0.7286, 0.5846], ["Zr", 0.8877, 0.2878, 0.7413], ["O", 0.9026, 0.8366, 0.5784], ["Zr", 0.413, 0.0745, 0.8214], ["Zr", 0.0071, 0.8274, 0.6955], ["Zr", 0.9762, 0.6581, 0.5578], ["N", 0.3106, 0.2952, 0.6056], ["O", 0.8632, 0.1729, 0.5783], ["O", 0.6996, 0.5076, 0.6964], ["N", 0.0646, 0.2663, 0.8779], ["O", 0.4079, 0.9207, 0.8628], ["Zr", 0.5005, 0.7651, 0.6516], ["Zr", 0.1533, 0.1305, 0.7421], ["N", 0.0796, 0.6546, 0.4917], ["O", 0.0431, 0.0944, 0.7942], ["O", 0.8367, 0.0035, 0.6655], ["O", 0.8128, 0.1729, 0.7882], ["O", 0.0726, 0.014, 0.8718], ["O", 0.2331, 0.6952, 0.8754], ["N", 0.3277, 0.3114, 0.5156], ["Zr", 0.4066, 0.6722, 0.5598], ["O", 0.3557, 0.8407, 0.6979], ["O", 0.6139, 0.4033, 0.5992], ["N", 0.0869, 0.1023, 0.9685], ["O", 0.4316, 0.0104, 0.5103], ["O", 0.9735, 0.3407, 0.9613], ["Zr", 0.9921, 0.4636, 0.6449], ["N", 0.2469, 0.0486, 0.5923], ["N", 0.6285, 0.6238, 0.9724], ["O", 0.507, 0.2005, 0.5637], ["O", 0.572, 0.4014, 0.8755], ["Hf", 0.2635, 0.8365, 0.7534], ["Zr", 0.8025, 0.7313, 0.8312], ["O", 0.986, 0.4787, 0.7161], ["N", 0.8313, 0.8782, 0.7852], ["N", 0.5136, 0.274, 0.9497], ["O", 0.196, 0.1253, 0.4863], ["O", 0.2644, 0.971, 0.9402], ["O", 0.4216, 0.7613, 0.954], ["N", 0.0212, 0.1965, 0.7033], ["Zr", 0.3019, 0.9346, 0.6426], ["O", 0.6838, 0.9908, 0.5797], ["N", 0.647, 0.1232, 0.4892], ["O", 0.4992, 0.6313, 0.8592], ["O", 0.8182, 0.2898, 0.8734], ["O", 0.7818, 0.4217, 0.7734], ["Zr", 0.665, 0.3442, 0.667], ["Zr", 0.5366, 0.5557, 0.7208], ["Zr", 0.7216, 0.8127, 0.5741], ["O", 0.3296, 0.4984, 0.7262], ["O", 0.6424, 0.9866, 0.717], ["Zr", 0.2594, 0.7837, 0.9292], ["O", 0.2373, 0.2715, 0.7804], ["Zr", 0.7165, 0.4865, 0.5532], ["N", 0.7525, 0.573, 0.865], ["O", 0.9815, 0.6416, 0.6309], ["N", 0.7476, 0.4283, 0.9407], ["N", 0.1431, 0.7137, 0.7094], ["Hf", 0.3995, 0.3214, 0.7487], ["O", 0.0345, 0.5061, 0.8725], ["O", 0.9365, 0.6322, 0.7954], ["O", 0.678, 0.8291, 0.644], ["N", 0.3316, 0.7598, 0.6139], ["N", 0.175, 0.5044, 0.6586], ["N", 0.5022, 0.3665, 0.6932], ["O", 0.115, 0.8627, 0.643], ["Zr", 0.3635, 0.5687, 0.8161], ["O", 0.86, 0.3378, 0.6694], ["O", 0.0826, 0.3205, 0.5209], ["Zr", 0.6201, 0.5612, 0.9068], ["Zr", 0.9415, 0.1803, 0.8396], ["O", 0.19, 0.6432, 0.9782], ["Zr", 0.3433, 0.1265, 0.5456], ["O", 0.079, 0.94, 0.7379], ["Hf", 0.9203, 0.4034, 0.9057], ["O", 0.3574, 0.4858, 0.9514], ["O", 0.9125, 0.5027, 0.5137], ["Zr", 0.6938, 0.9955, 0.8879], ["N", 0.4968, 0.1887, 0.7766], ["Hf", 0.6599, 0.2728, 0.9106], ["Zr", 0.8977, 0.1571, 0.6483], ["O", 0.7883, 0.6419, 0.5661], ["Zr", 0.1456, 0.376, 0.8282], ["O", 0.3469, 0.506, 0.5811], ["Hf", 0.6556, 0.0055, 0.6506], ["O", 0.2739, 0.2811, 0.6942], ["O", 0.8486, 0.0314, 0.8654], ["N", 0.7562, 0.3176, 0.5209], ["N", 0.8533, 0.7361, 0.7076], ["O", 0.0397, 0.0814, 0.622], ["Zr", 0.9288, 0.3192, 0.5504], ["O", 0.6083, 0.1369, 0.8672], ["O", 0.6857, 0.1795, 0.6313], ["Zr", 0.9698, 0.9118, 0.9111], ["N", 0.9574, 0.7945, 0.8612], ["O", 0.1044, 0.5398, 0.5769], ["Zr", 0.8436, 0.5803, 0.7417], ["Zr", 0.1692, 0.6809, 0.6299], ["Hf", 0.1574, 0.546, 0.7277], ["Zr", 0.6537, 0.1084, 0.7663], ["N", 0.5438, 0.5097, 0.5224], ["O", 0.9949, 0.321, 0.795], ["O", 0.7175, 0.2249, 0.7165], ["Zr", 0.1942, 0.391, 0.5649], ["N", 0.3825, 0.7343, 0.7876], ["O", 0.7146, 0.8044, 0.5086], ["O", 0.5654, 0.7324, 0.7124], ["N", 0.4929, 0.4669, 0.7824], ["Zr", 0.3453, 0.4294, 0.6575], ["Zr", 0.7178, 0.821, 0.7356], ["O", 0.5674, 0.9652, 0.8023], ["O", 0.8664, 0.4373, 0.5931], ["Zr", 0.5017, 0.8083, 0.8315]]}, "structure_after_r2scan": {"lattice_angstrom": [[11.361, 0.0, 0.0], [0.0, 11.361, 0.0], [0.0, 0.0, 30.605]], "sites_fractional": [["Ge", 0.0506, 0.0352, 0.4679], ["Ge", 0.2486, 0.2545, 0.4637], ["Ge", 0.9819, 0.5242, 0.4647], ["Ge", 0.1742, 0.7353, 0.4778], ["Ge", 0.517, 0.0262, 0.4654], ["Ge", 0.7193, 0.2351, 0.4681], ["Ge", 0.5545, 0.5353, 0.4656], ["Ge", 0.6884, 0.7186, 0.4592], ["Ge", 0.114, 0.3842, 0.423], ["Ge", 0.3832, 0.1384, 0.417], ["Ge", 0.1265, 0.8798, 0.4194], ["Ge", 0.3816, 0.6299, 0.4318], ["Ge", 0.6269, 0.3769, 0.4175], ["Ge", 0.8834, 0.1372, 0.4258], ["Ge", 0.6112, 0.8797, 0.4164], ["Ge", 0.8579, 0.6341, 0.4165], ["Ge", 0.0002, 0.2535, 0.3729], ["Ge", 0.2578, 0.0036, 0.3723], ["Ge", 0.9973, 0.7527, 0.3722], ["Ge", 0.2493, 0.5053, 0.3771], ["Ge", 0.5032, 0.2562, 0.3693], ["Ge", 0.7555, 0.0024, 0.375], ["Ge", 0.4905, 0.751, 0.3724], ["Ge", 0.7501, 0.4988, 0.3697], ["Ge", 0.125, 0.125, 0.3248], ["Ge", 0.375, 0.375, 0.3248], ["Ge", 0.125, 0.625, 0.3248], ["Ge", 0.375, 0.875, 0.3248], ["Ge", 0.625, 0.125, 0.3248], ["Ge", 0.875, 0.375, 0.3248], ["Ge", 0.625, 0.625, 0.3248], ["Ge", 0.875, 0.875, 0.3248], ["Ge", 0.0, 0.0, 0.2784], ["Ge", 0.25, 0.25, 0.2784], ["Ge", 0.0, 0.5, 0.2784], ["Ge", 0.25, 0.75, 0.2784], ["Ge", 0.5, 0.0, 0.2784], ["Ge", 0.75, 0.25, 0.2784], ["Ge", 0.5, 0.5, 0.2784], ["Ge", 0.75, 0.75, 0.2784], ["Ge", 0.125, 0.375, 0.232], ["Ge", 0.375, 0.125, 0.232], ["Ge", 0.125, 0.875, 0.232], ["Ge", 0.375, 0.625, 0.232], ["Ge", 0.625, 0.375, 0.232], ["Ge", 0.875, 0.125, 0.232], ["Ge", 0.625, 0.875, 0.232], ["Ge", 0.875, 0.625, 0.232], ["Ge", 0.0, 0.25, 0.1856], ["Ge", 0.25, 0.0, 0.1856], ["Ge", 0.0, 0.75, 0.1856], ["Ge", 0.25, 0.5, 0.1856], ["Ge", 0.5, 0.25, 0.1856], ["Ge", 0.75, 0.0, 0.1856], ["Ge", 0.5, 0.75, 0.1856], ["Ge", 0.75, 0.5, 0.1856], ["Ge", 0.125, 0.125, 0.1392], ["Ge", 0.375, 0.375, 0.1392], ["Ge", 0.125, 0.625, 0.1392], ["Ge", 0.375, 0.875, 0.1392], ["Ge", 0.625, 0.125, 0.1392], ["Ge", 0.875, 0.375, 0.1392], ["Ge", 0.625, 0.625, 0.1392], ["Ge", 0.875, 0.875, 0.1392], ["Ge", 0.0008, 0.9945, 0.0923], ["Ge", 0.2548, 0.2484, 0.0932], ["Ge", 0.0054, 0.495, 0.0886], ["Ge", 0.2583, 0.7455, 0.0941], ["Ge", 0.5008, 0.9954, 0.09], ["Ge", 0.7538, 0.2444, 0.0929], ["Ge", 0.506, 0.4941, 0.0956], ["Ge", 0.7571, 0.7492, 0.0861], ["Ge", 0.1443, 0.3717, 0.0426], ["Ge", 0.3589, 0.1108, 0.0446], ["Ge", 0.1289, 0.8628, 0.0486], ["Ge", 0.3901, 0.6217, 0.0503], ["Ge", 0.6281, 0.372, 0.0484], ["Ge", 0.8816, 0.1247, 0.0449], ["Ge", 0.6232, 0.8752, 0.0381], ["Ge", 0.8832, 0.6087, 0.0349], ["Ge", 0.0296, 0.2279, 0.0015], ["Ge", 0.2062, 0.0084, 0.9969], ["Ge", 0.0601, 0.7156, 0.9956], ["Ge", 0.2796, 0.5079, 0.9972], ["Ge", 0.4885, 0.2475, 0.0081], ["Ge", 0.7564, 0.0077, 0.9928], ["Ge", 0.5142, 0.7186, 0.9964], ["Ge", 0.7217, 0.4986, 0.9929], ["N", 0.0835, 0.7997, 0.9464], ["O", 0.2596, 0.9852, 0.7763], ["Hf", 0.1704, 0.1734, 0.6396], ["Zr", 0.3602, 0.3254, 0.9105], ["O", 0.6414, 0.8219, 0.8697], ["Zr", 0.6321, 0.4722, 0.8162], ["Zr", 0.9686, 0.9026, 0.8049], ["O", 0.4307, 0.5679, 0.6613], ["O", 0.6959, 0.1013, 0.9501], ["O", 0.1019, 0.7827, 0.7997], ["O", 0.0159, 0.9824, 0.5199], ["Zr", 0.1627, 0.1265, 0.9082], ["O", 0.3124, 0.156, 0.8711], ["Hf", 0.4431, 0.3592, 0.5601], ["N", 0.3276, 0.6926, 0.4888], ["Zr", 0.032, 0.9235, 0.5804], ["Hf", 0.057, 0.6428, 0.8406], ["Zr", 0.6657, 0.143, 0.5602], ["O", 0.2326, 0.2632, 0.9437], ["O", 0.4617, 0.9358, 0.6415], ["O", 0.8102, 0.9123, 0.949], ["O", 0.0453, 0.3025, 0.6105], ["N", 0.1502, 0.5234, 0.7982], ["N", 0.6631, 0.637, 0.7798], ["O", 0.1002, 0.7593, 0.5661], ["O", 0.2099, 0.0432, 0.6849], ["O", 0.2841, 0.4042, 0.8571], ["O", 0.5398, 0.7008, 0.5828], ["Zr", 0.8582, 0.274, 0.7411], ["O", 0.8844, 0.8236, 0.578], ["Zr", 0.3752, 0.0553, 0.8195], ["Zr", 0.9796, 0.809, 0.6934], ["Zr", 0.9576, 0.6441, 0.5571], ["N", 0.292, 0.2872, 0.6068], ["O", 0.8435, 0.1592, 0.5796], ["O", 0.6714, 0.4888, 0.6996], ["N", 0.0395, 0.2494, 0.8789], ["O", 0.3647, 0.8918, 0.866], ["Zr", 0.4786, 0.7439, 0.6503], ["Zr", 0.1248, 0.1114, 0.7425], ["N", 0.0492, 0.6506, 0.4931], ["O", 0.0217, 0.0735, 0.7983], ["O", 0.8178, 0.9804, 0.6642], ["O", 0.7856, 0.1563, 0.7888], ["O", 0.0801, 0.9854, 0.8777], ["O", 0.216, 0.6752, 0.873], ["N", 0.3122, 0.2979, 0.5167], ["Zr", 0.3892, 0.6571, 0.556], ["O", 0.3244, 0.8136, 0.6953], ["O", 0.5957, 0.3871, 0.6009], ["N", 0.0834, 0.0946, 0.9734], ["O", 0.4182, 0.9895, 0.5095], ["O", 0.9651, 0.3297, 0.9652], ["Zr", 0.9699, 0.4496, 0.6456], ["N", 0.2324, 0.0383, 0.5924], ["N", 0.6196, 0.6152, 0.9729], ["O", 0.4868, 0.1847, 0.5641], ["O", 0.5461, 0.3811, 0.8788], ["Hf", 0.2367, 0.8127, 0.753], ["Zr", 0.7743, 0.7145, 0.8344], ["O", 0.9589, 0.4624, 0.7167], ["N", 0.7938, 0.8655, 0.7895], ["N", 0.4967, 0.2533, 0.9517], ["O", 0.1857, 0.1138, 0.4851], ["O", 0.2653, 0.9684, 0.9448], ["O", 0.4154, 0.7496, 0.9518], ["N", 0.9866, 0.1749, 0.7066], ["Zr", 0.2821, 0.9208, 0.643], ["O", 0.6632, 0.9742, 0.5803], ["N", 0.6355, 0.1107, 0.4912], ["O", 0.4673, 0.6198, 0.8621], ["O", 0.7982, 0.2803, 0.8743], ["O", 0.7558, 0.4075, 0.7774], ["Zr", 0.638, 0.3264, 0.6691], ["Zr", 0.5096, 0.5429, 0.7237], ["Zr", 0.7042, 0.7968, 0.5743], ["O", 0.3041, 0.4828, 0.7281], ["O", 0.6218, 0.9701, 0.718], ["Zr", 0.262, 0.7869, 0.9219], ["O", 0.215, 0.2467, 0.7827], ["Zr", 0.6987, 0.4704, 0.5548], ["N", 0.7114, 0.565, 0.8677], ["O", 0.965, 0.6321, 0.6318], ["N", 0.7334, 0.4124, 0.9421], ["N", 0.1154, 0.6979, 0.7118], ["Hf", 0.3759, 0.3073, 0.7523], ["O", 0.0119, 0.4914, 0.8743], ["O", 0.9064, 0.6157, 0.7986], ["O", 0.6548, 0.8076, 0.6422], ["N", 0.3143, 0.7447, 0.6074], ["N", 0.1511, 0.4918, 0.6596], ["N", 0.4752, 0.3483, 0.696], ["O", 0.0984, 0.8452, 0.6419], ["Zr", 0.3326, 0.5577, 0.819], ["O", 0.834, 0.3205, 0.6691], ["O", 0.0669, 0.3035, 0.5225], ["Zr", 0.5823, 0.5463, 0.9101], ["Zr", 0.9121, 0.1714, 0.8382], ["O", 0.1889, 0.628, 0.9781], ["Zr", 0.3277, 0.1083, 0.543], ["O", 0.0395, 0.9242, 0.737], ["Hf", 0.911, 0.3817, 0.9086], ["O", 0.3638, 0.4754, 0.9497], ["O", 0.9008, 0.4854, 0.5136], ["Zr", 0.6938, 0.9812, 0.8928], ["N", 0.4699, 0.1725, 0.7803], ["Hf", 0.6466, 0.2592, 0.9136], ["Zr", 0.8768, 0.1381, 0.6496], ["O", 0.7719, 0.6286, 0.5635], ["Zr", 0.1226, 0.358, 0.8287], ["O", 0.3315, 0.4975, 0.5792], ["Hf", 0.6365, 0.9847, 0.6513], ["O", 0.2431, 0.2658, 0.6951], ["O", 0.8497, 0.0133, 0.8667], ["N", 0.7393, 0.3057, 0.5231], ["N", 0.8287, 0.7196, 0.711], ["O", 0.0213, 0.0679, 0.6223], ["Zr", 0.913, 0.3045, 0.5513], ["O", 0.6097, 0.1167, 0.8706], ["O", 0.6632, 0.159, 0.6336], ["Zr", 0.9658, 0.8917, 0.9116], ["N", 0.9324, 0.777, 0.8624], ["O", 0.0902, 0.5311, 0.5772], ["Zr", 0.8175, 0.5628, 0.7444], ["Zr", 0.1519, 0.6642, 0.6288], ["Hf", 0.1311, 0.5297, 0.7284], ["Zr", 0.6265, 0.0896, 0.7681], ["N", 0.5286, 0.4922, 0.523], ["O", 0.9727, 0.3033, 0.794], ["O", 0.689, 0.21, 0.7187], ["Zr", 0.1778, 0.3793, 0.5651], ["N", 0.3595, 0.7187, 0.7877], ["O", 0.6935, 0.7958, 0.5091], ["O", 0.5394, 0.7183, 0.7115], ["N", 0.4651, 0.4519, 0.7852], ["Zr", 0.3224, 0.4123, 0.6605], ["Zr", 0.6913, 0.8018, 0.7384], ["O", 0.5235, 0.9504, 0.8023], ["O", 0.8523, 0.4284, 0.593], ["Zr", 0.475, 0.7947, 0.8338]]}, "definitions": "The barrier for holes is the channel's valence edge less the insulator's, and that for electrons is the insulator's conduction edge less the channel's. By our own rule, the glass's valence edge passes over one filled level for every 20 anions, which in oxides usually puts it 0.2 to 0.7 eV under the highest, and with nitrogen can put it further. Its conduction edge passes over up to as many empty levels that are spread over fewer than ten atoms.", "run_times": ["r²SCAN and HSE06 on the channel's crystal in our DFT code (8 atoms): 44 s on 16 vCPUs (Intel Xeon).", "melt, quench and vibrations of the glass with PET-MAD, 6 runs (96 atoms): 1,234 to 2,062 s each on 4 vCPUs (AMD EPYC, Intel Xeon).", "r²SCAN relaxation of the glass in our DFT code, 6 runs (96 atoms): 210 to 703 s each on 16 vCPUs (AMD EPYC, Intel Xeon).", "levels of the glass in our DFT code, once with HSE06 and twice with dielectric-dependent PBE0, 6 runs (96 atoms): 245 to 537 s each on 16 vCPUs (AMD EPYC, Intel Xeon).", "melt and quench of the insulator on the channel with PET-MAD, 10 runs (228 atoms): 616 to 1,154 s each on 16 vCPUs (AMD EPYC, Intel Xeon).", "r²SCAN relaxation of the stack in our DFT code, 10 runs (228 atoms): 273 to 1,086 s each on 16 vCPUs (AMD EPYC, Intel Xeon)."]}